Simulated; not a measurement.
{"subject": "A step of wet etching: the Y–O bond of Y(OH)₂(H₂O)–OY(OH)₂(H₂O), attacked in water by OH⁻, with 3 further water molecules", "context": "The cluster is a free molecule that stands for one site of Y₂O₃, with no lattice to hold it. A metal starts with at most four neighbours here, fewer than it has in many solids, and so may react far more easily than its film. Its levels include its uptake of water, which is taken to be fast, so they aren't like for like with a nonmetal's. It can take up only the case's own few waters, which it shares with any second metal, so it may still have too few. The etchant is met in TMAH, KOH and ammonia baths. Clusters and etchants are crossed systematically, so this needn't be a workable etch, and one step's rate isn't a film's etch rate.", "cluster_smiles": "[OH][Y]([OH])(<-[OH2])[O:2][Y:1]([OH])([OH])<-[OH2]", "etchant_smiles": "[OH-:3]", "numbered_atoms": "1 is the centre, 2 leaves it, and 3 or an atom like it attacks. Protons on N, O, S and halogens are free to move, so the names are of the starting forms.", "total_charge": -1, "method": {"search": "A learned potential (OrbMol-v2), with a correction for the solvent that we fitted to DFT, searched at random for the complexes, intermediates and saddles, with protons passing directly or by way of the other molecules. It kept only paths on which the named etchant breaks the named bond, though a water may bind the centre too, and which leave the cluster's other bonds whole. So an attack by another of the molecules, on another bond or on a capping group may be faster. It also left out structures with a further bridge to a metal, which can be much lower. Most of that search ran on a quicker network that we taught to copy the potential, which then refined the lowest. A second search tried more of the waters on each metal, and other ways of sharing them and their protons, at the minima and saddles of the likelier paths, and a third did so again at those that then seemed to decide the barrier. DFT converged those that seemed clearly lower, and ωB97M-V chose among them. B3LYP-D4 binds each of a metal's ligands about 10 kJ/mol more weakly than ωB97M-V. That, and its liking for H₃O⁺, were then allowed for in choosing those forms, the paths and the side wells. All structures are closed shells, so no path by way of radicals, or of the solid's own electrons and holes, was searched.", "structures_and_vibrations": "B3LYP-D4 in PySCF, in a C-PCM continuum of water with SMD's radii (but at least 2 Å for metals), then converged the lowest candidates, followed each saddle downhill to both its ends by relaxations in short steps, and gave the vibrations, by differences of its forces. Its basis is def2-SVP on H to F, and def2-TZVP on heavier atoms without the main groups' f functions, with diffuse functions on N, chalcogens and halogens. Every structure, vibration and energy here is from DFT or beyond. ", "energies": "Final energies are single points by PySCF, in the def2-TZVPD basis with density fitting, in SMD's continuum of water at 25 °C, with SMD18's radii for Br and I and at least 2 Å for each metal. Elements past Kr have def2's scalar-relativistic core potentials, and there is no other relativity, no spin–orbit coupling and no counterpoise correction. The second continuum is C-PCM, with 1.2 times the van der Waals radii (1.32 Å for H, and at least 2.4 Å for metals) and no surface tensions. The values in a vacuum are on the same structures. There most ions with two or more negative charges don't bind their last electrons, which only the basis holds in. CCSD(T) is a composite estimate of its basis limit in a vacuum, with ωB97M-V's solvation energy added: Hartree–Fock in quadruple zeta, MP2's correlation extrapolated from triple and quadruple zeta (both by PySCF), and Psi4's DLPNO-CCSD(T) less its local MP2 in triple zeta, with its normal cut-offs, but for a tight one on pairs and looser ones on triples. The bases are jun-cc-pV(n+d)Z for H, B to F and Al to Cl, cc-pwCVnZ for the d block, and aug-cc-pwCVnZ less its highest diffuse shell for the heavier p block, with core potentials from Cu on. The d block's outer cores and the heavier p block's d shells are correlated, and other cores are frozen. On 14 small reactions of ours, the local approximation was 0.014 eV (0.6% of their mean size) from canonical CCSD(T) on average, and at most 0.04 eV (3%), and bound every complex a little too weakly.", "charges_and_bond_orders": "Charges, Wiberg's bond orders (both in intrinsic atomic orbitals) and frontier levels are ωB97M-V's in SMD. Atoms are numbered by their lines in that point's own structure, and angles are in degrees.", "free_energies": "A free energy adds to each method's energy the zero-point and thermal terms of a rigid rotor and harmonic oscillator, with Grimme's free-rotor entropy for soft modes, at 1 mol/L. Each state is the lowest arrangement that was found for it, with no symmetry number or entropy of conformers, so values are for one bond. Changes of conformer and of hydrogen bonds, the moves of protons away from an intermediate's centre or within the reactants' and products' complexes, and a metal's uptake of water are all taken to be fast.", "barriers_and_rates": "The barrier is the largest rise in free energy along the path, from the separate reactants, their complex, or any intermediate that is reached before that rise's top. B3LYP-D4, with estimated thermal terms, judges which minima off the path are so reached. But where such a minimum seemed deep enough to raise the barrier, and its way in lay within about 30 kJ/mol of that top, ωB97M-V at 25 °C settles it for all methods. Every method's barrier is along the path that is lowest by ωB97M-V, which needn't be its own lowest. Rates are Eyring's, with no tunnelling or recrossing. The continuum is that of pure water at 25 °C at every temperature, which is a rough stand-in for a hot or concentrated bath, and its own entropy is counted in the energy. Bringing molecules together costs a gas's entropy here, so a barrier from the separate reactants probably grows too fast with temperature, by roughly 15 kJ/mol in 100 K, and these rates give no reliable activation energy."}, "known_errors": "These calculations missed their check against measurements, in every method. On 31 measured rates of molecules in water, ωB97M-V's barriers are 13 kJ/mol (17%) off on average, which is over a hundredfold in rate. It orders 49 of 53 clearly different pairs of molecules' rates rightly, but its differences are about as far off as the measured ones are large. Against 19 etch rates of Si, Ge and their compounds, each taken as one site's barrier, it's 27 kJ/mol (30%) off, and orders only 16 of 21 clear pairs rightly, so it doesn't predict selectivities. Its 22 activation energies are 30 kJ/mol (51%) too low on average. No molecule tested an oxidation, fluoride's attack on Si, or any bond of Si or Ge but Si–O, and nothing tested HfO₂, ZrO₂, a low-k film or any III–V compound but AlN. For metals, ωB97M-V's barriers are 15 kJ/mol (29%) too low on average for eight exchanges on dissolved Al and Ga. Against nine etch rates of metals' oxides they are 44 (54%) too low, and order only 8 of 14 clear pairs rightly. Water's own path also runs in such a bath, so a barrier above water's doesn't mean that this etchant slows the step. In our own tests, three new searches in place of the one, with an earlier and less thorough way of following them up, moved 102 barriers by 4 kJ/mol (6%) on average, 13 of them by over 10, and by at most 26. Converging and vibrating the structures again in a triple-zeta basis on every atom moved 21 smaller cases' barriers by 1.2 kJ/mol (1.4%) on average, and by at most 4. The forces leave out the grid's response. Adding it, on a finer grid, moved 34 structures' free energies by 0.3 kJ/mol on average (0.4% of a typical barrier), and by at most 3.", "separate_reactants": {"about": "The zero of every level is the cluster alone at 1 mol/L, and the etchant together with its waters at 1 mol/L, each in the continuum. The cluster's form has OH(Y) and OH(Y)(Y) in place of the named form's O(Y)(Y) and OH₂(Y), since none was found that is clearly lower by ωB97M-V. Its metal has taken up no more water there, so the other levels include any that it then binds.", "cluster": {"centre": "Y6", "centre's_charge": 1.62, "centre's_neighbours": [{"atoms": "Y6–O5", "group": "OH(Y), which leaves", "length_ang": 2.226, "bond_order": 0.5, "charge": -0.84, "hydrogen_bonds_accepted": 0}, {"atoms": "Y6–O7", "group": "OH", "length_ang": 2.124, "bond_order": 0.77, "charge": -0.94, "hydrogen_bonds_accepted": 0, "angle_from_the_leaving_atom": 111}, {"atoms": "Y6–O8", "group": "OH₂", "length_ang": 2.311, "bond_order": 0.38, "charge": -0.75, "hydrogen_bonds_accepted": 0, "angle_from_the_leaving_atom": 98}, {"atoms": "Y6–O9", "group": "OH", "length_ang": 2.131, "bond_order": 0.74, "charge": -0.95, "hydrogen_bonds_accepted": 0, "angle_from_the_leaving_atom": 109}], "highest_filled_eV": -10.393, "lowest_empty_eV": 0.466, "imaginary_modes_counted_as_real_per_cm": ["24i"]}, "etchant_with_its_waters": {"molecules": "OH⁻ + 3 H₂O", "highest_filled_eV": -9.85}}, "mechanism": "hydrolysis, in which the metal's uptake of water isn't counted as a step of its own", "lowest_path_found": [{"point": "the reactants' complex", "molecules": "Y₂H₁₃O₁₀⁻ + H₂O", "free_energy_at_25_C_kJ_per_mol": {"ωB97M-V": -77.1, "PBE0-D3(BJ)": -55.5, "r²SCAN-D4": -76.7, "LC-ωPBE-D3(BJ)": -60.7, "ωB97M-V in C-PCM": -133.9}, "energy_without_thermal_terms_by_ωB97M-V_kJ_per_mol": -176.5, "centre": "Y6", "centre's_charge": 1.37, "centre's_neighbours": [{"atoms": "Y6–O5", "group": "OH(Y), which leaves", "length_ang": 2.329, "bond_order": 0.41, "charge": -0.86, "hydrogen_bonds_accepted": 0}, {"atoms": "Y6–O7", "group": "OH", "length_ang": 2.182, "bond_order": 0.69, "charge": -0.96, "hydrogen_bonds_accepted": 0, "angle_from_the_leaving_atom": 91}, {"atoms": "Y6–O8", "group": "OH", "length_ang": 2.244, "bond_order": 0.52, "charge": -0.92, "hydrogen_bonds_accepted": 1, "angle_from_the_leaving_atom": 85}, {"atoms": "Y6–O9", "group": "OH₂", "length_ang": 2.436, "bond_order": 0.29, "charge": -0.76, "hydrogen_bonds_accepted": 0, "angle_from_the_leaving_atom": 76}, {"atoms": "Y6–O10", "group": "OH", "length_ang": 2.258, "bond_order": 0.53, "charge": -0.93, "hydrogen_bonds_accepted": 1, "angle_from_the_leaving_atom": 162}, {"atoms": "Y6–O11", "group": "OH₂", "length_ang": 2.476, "bond_order": 0.26, "charge": -0.76, "hydrogen_bonds_accepted": 0, "angle_from_the_leaving_atom": 98}]}, {"point": "saddle 1", "what": "Between the two ends of its descents, Y6–O5 breaks.", "unstable_mode_per_cm": "91i", "that_mode_mostly_changes": ["O5–Y6"], "free_energy_at_25_C_kJ_per_mol": {"ωB97M-V": -39.2, "PBE0-D3(BJ)": -29.1, "r²SCAN-D4": -46.0, "LC-ωPBE-D3(BJ)": -29.2, "ωB97M-V in C-PCM": -84.0}, "energy_without_thermal_terms_by_ωB97M-V_kJ_per_mol": -134.7, "centre": "Y6", "centre's_charge": 1.45, "centre's_neighbours": [{"atoms": "Y6–O5", "group": "OH(Y), which leaves", "length_ang": 3.472, "bond_order": 0.06, "charge": -0.9, "hydrogen_bonds_accepted": 1}, {"atoms": "Y6–O7", "group": "OH", "length_ang": 2.156, "bond_order": 0.73, "charge": -0.95, "hydrogen_bonds_accepted": 0, "angle_from_the_leaving_atom": 176}, {"atoms": "Y6–O8", "group": "OH₂", "length_ang": 2.374, "bond_order": 0.33, "charge": -0.77, "hydrogen_bonds_accepted": 0, "angle_from_the_leaving_atom": 65}, {"atoms": "Y6–O9", "group": "OH", "length_ang": 2.215, "bond_order": 0.55, "charge": -0.9, "hydrogen_bonds_accepted": 1, "angle_from_the_leaving_atom": 73}, {"atoms": "Y6–O10", "group": "OH", "length_ang": 2.199, "bond_order": 0.62, "charge": -0.93, "hydrogen_bonds_accepted": 1, "angle_from_the_leaving_atom": 79}, {"atoms": "Y6–O11", "group": "OH₂", "length_ang": 2.394, "bond_order": 0.32, "charge": -0.75, "hydrogen_bonds_accepted": 0, "angle_from_the_leaving_atom": 97}]}, {"point": "the products' complex", "molecules": "YH₉O₆ + YH₆O₅⁻", "free_energy_at_25_C_kJ_per_mol": {"ωB97M-V": -51.2, "PBE0-D3(BJ)": -35.0, "r²SCAN-D4": -55.0, "LC-ωPBE-D3(BJ)": -39.8, "ωB97M-V in C-PCM": -96.2}, "energy_without_thermal_terms_by_ωB97M-V_kJ_per_mol": -143.0, "centre": "Y6", "centre's_charge": 1.46, "centre's_neighbours": [{"atoms": "Y6–O5", "group": "OH(Y), which leaves", "length_ang": 6.14, "bond_order": 0, "charge": -0.99, "hydrogen_bonds_accepted": 0}, {"atoms": "Y6–O7", "group": "OH", "length_ang": 2.159, "bond_order": 0.73, "charge": -0.95, "hydrogen_bonds_accepted": 0}, {"atoms": "Y6–O8", "group": "OH₂", "length_ang": 2.39, "bond_order": 0.31, "charge": -0.76, "hydrogen_bonds_accepted": 0}, {"atoms": "Y6–O9", "group": "OH", "length_ang": 2.229, "bond_order": 0.53, "charge": -0.91, "hydrogen_bonds_accepted": 1}, {"atoms": "Y6–O10", "group": "OH", "length_ang": 2.25, "bond_order": 0.5, "charge": -0.93, "hydrogen_bonds_accepted": 1}, {"atoms": "Y6–O11", "group": "OH", "length_ang": 2.25, "bond_order": 0.51, "charge": -0.92, "hydrogen_bonds_accepted": 1}]}], "barrier": {"at_25_C_kJ_per_mol": {"ωB97M-V": 37.8, "PBE0-D3(BJ)": 26.4, "r²SCAN-D4": 30.7, "LC-ωPBE-D3(BJ)": 31.5, "ωB97M-V in C-PCM": 49.9}, "range_over_the_methods_kJ_per_mol": 23.5, "that_range_as_percent_of_ωB97M-V's_barrier": 62, "by_ωB97M-V_it_runs": "from the reactants' complex to saddle 1", "its_parts_by_ωB97M-V_kJ_per_mol": {"energy_in_a_vacuum": 54.4, "the_continuum": -12.6, "zero_point_energy": -4.3, "thermal_enthalpy": -1.1, "minus_T_times_entropy": 1.5}, "the_same_rise_by_the_structures'_B3LYP-D4_kJ_per_mol": 28.0}, "rates": [{"celsius": 25, "barrier_by_ωB97M-V_kJ_per_mol": 37.8, "log10_of_the_rate_per_second_with_1_mol_per_L_of_etchant": {"ωB97M-V": 6.2, "PBE0-D3(BJ)": 8.2, "r²SCAN-D4": 7.4, "LC-ωPBE-D3(BJ)": 7.3, "ωB97M-V in C-PCM": 4.0}}, {"celsius": 80, "barrier_by_ωB97M-V_kJ_per_mol": 38.3, "log10_of_the_rate_per_second_with_1_mol_per_L_of_etchant": {"ωB97M-V": 7.2, "PBE0-D3(BJ)": 8.9, "r²SCAN-D4": 8.3, "LC-ωPBE-D3(BJ)": 8.1, "ωB97M-V in C-PCM": 5.4}}], "net_reaction": {"about": "That bond's reaction with the neutral reagent, between separate molecules in the continuum with no explicit water, each at 1 mol/L but for water, which is pure. The form of [OH][Y]([OH])(<-[OH2])[O][Y]([OH])([OH])<-[OH2] that is used has OH(Y) and OH(Y)(Y) in place of the named form's O(Y)(Y) and OH₂(Y), since none was found that is clearly lower by ωB97M-V. Against eight measured equilibria, ωB97M-V's net reactions are 28 kJ/mol (109%) too favourable for the four in which HF replaces a borate's OH, and 6 (47%) off on average for the rest.", "smiles": "O + [OH][Y]([OH])(<-[OH2])[O][Y]([OH])([OH])<-[OH2] >> [OH][Y]([OH])([OH])<-[OH2] + [OH][Y]([OH])([OH])<-[OH2]", "free_energy_at_25_C_kJ_per_mol": {"ωB97M-V": 42.3, "PBE0-D3(BJ)": 48.7, "r²SCAN-D4": 46.5, "LC-ωPBE-D3(BJ)": 46.8, "CCSD(T)": 42.8, "ωB97M-V in C-PCM": 52.4}, "energy_without_thermal_terms_by_ωB97M-V_kJ_per_mol": 69.0}, "starts_in_the_search": 10743, "series": ["M(OH)₂(H₂O)–OM(OH)₂(H₂O), in which what changes is the element M", "Y(OH)₂(H₂O)–OY(OH)₂(H₂O) with each etchant"], "structures_ang": {"the separate cluster": ["O 2.462 2.330 1.285", "Y 1.406 0.470 1.296", "O 2.403 -1.088 2.382", "O -0.642 0.693 2.077", "O 0.980 -0.240 -0.800", "Y -1.080 -0.512 -1.600", "O -1.293 -2.399 -2.552", "O -2.215 -0.353 0.407", "O -1.577 1.175 -2.803", "H 3.329 2.577 1.630", "H 3.303 -1.110 2.731", "H -1.615 0.081 1.150", "H -0.979 1.528 2.429", "H -1.569 -2.657 -3.440", "H -2.640 -1.133 0.794", "H 1.728 -0.575 -1.316", "H -2.001 1.212 -3.670"], "the reactants' complex": ["O 2.554 1.048 0.389", "Y 0.822 2.323 -0.173", "O 0.740 1.464 -2.225", "O 0.388 2.088 2.190", "O -1.299 1.521 -0.069", "Y -1.356 -0.733 0.511", "O -3.533 -0.759 0.363", "O -1.042 -0.014 2.614", "O -0.611 -0.761 -1.808", "O -1.227 -2.986 0.414", "O 1.077 -1.101 0.776", "O 0.806 -3.126 -1.198", "O 1.206 4.442 -0.347", "H 3.238 0.884 -0.275", "H 1.544 1.367 -2.754", "H -0.183 1.259 2.414", "H 1.169 2.037 2.759", "H -4.108 -1.535 0.361", "H -1.830 0.228 3.121", "H -0.052 0.057 -2.022", "H -0.027 -1.538 -1.915", "H 1.703 -0.321 0.626", "H 1.320 -1.778 0.116", "H -1.772 1.679 -0.899", "H -2.013 -3.497 0.178", "H 1.097 -4.018 -1.438", "H 1.395 4.998 -1.113", "H -0.007 -3.230 -0.596"], "saddle 1": ["O 2.930 0.136 -0.041", "Y 1.359 1.686 -0.490", "O 1.115 0.416 -2.519", "O 1.019 1.773 1.712", "O -0.857 1.714 -0.701", "Y -0.874 -1.607 0.312", "O -1.026 -3.636 1.027", "O -0.805 -0.017 2.073", "O -0.299 -1.595 -1.827", "O -3.032 -1.239 0.107", "O 1.462 -1.759 0.810", "O -2.950 1.352 0.913", "O 2.212 3.529 -1.225", "H 3.469 -0.197 -0.772", "H 0.547 -0.418 -2.296", "H 1.767 1.688 2.320", "H -0.044 0.665 1.984", "H -1.874 -4.080 1.158", "H -1.617 0.524 1.937", "H 1.938 0.083 -2.905", "H -0.969 -1.797 -2.495", "H 1.714 -1.947 1.725", "H 2.099 -1.009 0.477", "H -1.210 1.617 -1.596", "H -3.765 -1.823 0.342", "H -2.189 1.576 0.297", "H 3.045 3.942 -0.962", "H -3.165 0.422 0.637"], "the products' complex": ["O 2.276 0.387 0.044", "Y 0.453 1.848 -0.643", "O 0.462 0.167 -2.325", "O 0.063 1.906 1.557", "O -0.616 3.506 -1.648", "Y -0.327 -2.128 0.775", "O -0.632 -4.121 1.546", "O -0.771 -0.378 2.341", "O 0.379 -2.187 -1.339", "O -2.326 -1.423 0.020", "O 1.790 -1.715 1.415", "O -1.850 1.021 -0.591", "O 2.219 3.136 -0.929", "H 2.901 0.132 -0.650", "H -0.246 0.229 -2.983", "H 0.775 2.219 2.133", "H -0.427 0.558 2.052", "H -1.457 -4.618 1.462", "H -1.710 -0.259 2.546", "H 1.219 -2.631 -1.525", "H 0.432 -0.802 -1.955", "H 1.985 -1.539 2.345", "H 2.112 -0.460 0.606", "H -1.571 3.414 -1.765", "H -2.710 -1.879 -0.742", "H -2.071 0.045 -0.353", "H 2.103 4.007 -1.330", "H -2.453 1.565 -0.064"]}, "run_times": ["search by a learned potential (OrbMol-v2) plus a model of solvation (28 atoms): 768 s on 32 vCPUs (AMD EPYC).", "convergence of saddles, with the descents to their ends, by B3LYP-D4 in C-PCM water, in PySCF (28 atoms): 894 s on 16 vCPUs (AMD EPYC).", "relaxation of the lowest candidates by B3LYP-D4 in C-PCM water, in PySCF, 3 runs (28 atoms): 464 to 1,016 s each on 16 vCPUs (AMD EPYC).", "search by a learned potential (OrbMol-v2) plus a model of solvation, 7 runs (11 to 28 atoms): 95 to 711 s each on 16 vCPUs (AMD EPYC, Intel Xeon).", "vibrations by B3LYP-D4 in C-PCM water, in PySCF, 4 runs (28 atoms): 749 to 855 s each on 32 vCPUs (AMD EPYC).", "def2-TZVPD single points in PySCF, in four functionals in SMD water, and in ωB97M-V also in C-PCM and a vacuum, 4 runs (28 atoms): 755 to 935 s each on 8 vCPUs (AMD EPYC).", "relaxation of the lowest candidates by B3LYP-D4 in C-PCM water, in PySCF, 2 runs (17 atoms): 325 to 473 s each on 8 vCPUs (AMD EPYC, Intel Xeon).", "vibrations by B3LYP-D4 in C-PCM water, in PySCF, 2 runs (17 atoms): 395 to 551 s each on 16 vCPUs (AMD EPYC).", "def2-TZVPD single points in PySCF, in four functionals in SMD water, and in ωB97M-V also in C-PCM and a vacuum, 5 runs (3 to 17 atoms): 18 to 575 s each on 4 vCPUs (AMD EPYC).", "relaxation of the lowest candidates by B3LYP-D4 in C-PCM water, in PySCF, 3 runs (3 to 11 atoms): 17 to 149 s each on 4 vCPUs (AMD EPYC).", "vibrations by B3LYP-D4 in C-PCM water, in PySCF, 3 runs (3 to 11 atoms): 7 to 194 s each on 4 vCPUs (AMD EPYC).", "search by a learned potential (OrbMol-v2) plus a model of solvation, 2 runs (3 to 10 atoms): 10 to 288 s each on 4 vCPUs (AMD EPYC)."]}